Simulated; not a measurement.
{"formula": "C2H12ClNNa2O8P2", "space_group": "P2_1/m", "property": "band gap", "method": {"name": "HSE06, without phonons or spin–orbit coupling, but for the values that name the coupling", "program": "dft"}, "structure": {"cell": {"a": 5.454, "b": 10.269, "c": 10.202, "beta": 104.71}, "sites": [["Na", "2a", 0, 0, 0], ["Na", "2e", 0.3293, 0.25, 0.9916], ["C", "2e", 0.2373, 0.25, 0.3669], ["C", "2e", 0.2625, 0.25, 0.52], ["P", "4f", 0.3741, 0.0987, 0.317], ["O", "4f", 0.2025, 0.5102, 0.3581], ["O", "4f", 0.2434, 0.0636, 0.8537], ["O", "4f", 0.3381, 0.0953, 0.1665], ["O", "4f", 0.3546, 0.5885, 0.5992], ["N", "2e", 0.9602, 0.25, 0.296], ["H", "2e", 0.4614, 0.25, 0.5759], ["H", "2e", 0.9253, 0.25, 0.1903], ["H", "4f", 0.1308, 0.6707, 0.6736], ["H", "4f", 0.1241, 0.0577, 0.7655], ["H", "4f", 0.1722, 0.1638, 0.5494], ["H", "4f", 0.265, 0.5429, 0.4558], ["H", "4f", 0.3933, 0.0144, 0.8476], ["Cl", "2e", 0.8106, 0.25, 0.9749]], "relaxed_in": "r²SCAN+rVV10", "starting_structure": "a measured one from the Crystallography Open Database"}, "values": {"band_gap_eV": 6.98, "gap_type": "direct", "valence_top_at": "Γ", "conduction_bottom_at": "Γ", "least_direct_gap_eV": 6.98, "band_gap_with_spin_orbit_eV": 6.98}, "ground_state": {"method": "r²SCAN+rVV10", "program": "dft", "energy_above_hull_meV_per_atom": 76, "band_gap_eV": 5.99, "magnetic_order": "none"}, "notes_on_the_results": {"notes": ["Spin–orbit coupling doesn't change the gap in r²SCAN on this structure, and so is taken not to change HSE06's."], "on_the_method": {"known_error": "In our tests on 19 crystals other than halides to which it gave over 6 eV, HSE06 missed the measured gap, mostly an edge of absorption, by 0.65 eV on average, and was usually too narrow."}}, "run_times": {"this_property": ["HSE06 single point with band energies (56 atoms, 12 k-points, bands at 6 k-points): 47 s on 16 vCPUs (AMD EPYC).", "r²SCAN single point, 2 runs (56 atoms): 8 s (20 k-points) and 16 s (72 k-points) on 16 vCPUs (AMD EPYC).", "r²SCAN single point with band energies, 2 runs (56 atoms, 20 k-points): 11 s (bands at 5 k-points) and 21 s (bands at 54 k-points) on 16 vCPUs (AMD EPYC).", "r²SCAN+SOC single point with band energies (56 atoms, 20 k-points, with a search for the band edges over many further k-points): 24 s on 16 vCPUs (AMD EPYC).", "Together these used 34 vCPU-minutes.", "Of these, the runs added for a study of the band edges with spin–orbit coupling (methods run: r²SCAN, r²SCAN+SOC) used 21 vCPU-minutes.", "A calculation may also rest on runs that weren't added for it."]}}